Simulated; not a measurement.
{"film": "amorphous InGaZnO₄", "defect": "one added H", "method": "Plane-wave PAW DFT in VASP 6.6.1, with the potentials In_d, Ga_d_GW, Zn, O and H, at 450 eV, in a periodic amorphous cell of about 72 metal atoms, made self-consistent at the one k-point (¼, ¼, ¼). Each run begins with a rough one in PBEsol, which in a charged cell gives a BRMIX warning, as it starts from neutral atoms. Every run is a single point at a structure that r²SCAN relaxed in our DFT code, in a cell that a learned potential had quenched. A defect's structure is a minimum from a search about one site. It needn't be the lowest there, nor its charge the stable one. The cell has one defect for about 100 O, and a uniform background cancels any charge. Its O are matched to the perfect film's by the least movement, which also names any vacant site, and a distance from the defect is from the nearest of that site and its H. r²SCAN and LAK are meta-GGAs, and HSE06 is a screened hybrid. A quadrupole coupling, as NMR sees it, is C_Q = eQV_zz/h, where V_zz is the largest principal value in size of the electric field gradient at the nucleus, with the atoms at rest and no spin. η is that tensor's asymmetry, from 0 to 1, and near 1 the sign of C_Q means little. Q is 2.85783 for ²H, −25.58 for ¹⁷O, 772 for ¹¹⁵In, 107 for ⁷¹Ga and 122 for ⁶⁷Zn, in mb (Pyykkö, Mol. Phys. 116, 1328, 2018), the last good to 8%. The cores are frozen, so their polarisation is left out. The atoms described are any H, any hydroxyl's O, the nearest metal to any H on metal and, where electrons are trapped, the nearby metal or pair of metals whose spheres gain most s electrons in r²SCAN. Beside an H, those must also match the metals that hold the electrons in our DFT code. If that leaves no O or no metal, the most changed one is added, which is that within 4 Å whose 1s level the defect moves most, up or down. In, Ga and Zn count as bonded to O within 2.65, 2.35 and 2.5 Å, and to H within 2.45, 2.2 and 2.25, and H to O within 1.3.", "film's_making": "The film is modelled by 8 cubic, periodic and stoichiometric cells of 168 atoms, with no surface and no hydrogen of their own. A learned potential cooled each from a melt, at 10 K/ps from 1,900 to 700 K, at no pressure. r²SCAN relaxed the cells to zero pressure, though a cube keeps a shear stress of about 1 GPa, and aged them: it put a vacancy (neutral, and +2) or a proton at each O, or a hydride beside each metal atom, relaxed, undid that and relaxed again, and kept any form that was over 0.04 eV lower with no O–O or metal–metal bond. A wider search can still find lower ones. A sputtered or ALD film isn't made so, and its structure may differ.", "known_errors": "Against PySCF's r²SCAN with all electrons in 11 small molecules, the gradients at In, Ga and Zn were on average 10 to 12% too small with the usual potentials, and 2 to 4% with semicore ones, which free the next s and p shells. With either they were about 4% too small at O, and 3% too large at H. In four cells of amorphous InGaZnO₄, semicore potentials raised In's by 10%, Ga's by 9% and Zn's by 4%. No value here is corrected for that. In five defects' cells with the usual potentials, a cutoff of 600 eV or four k-points moved an element's in r²SCAN by under 1% on average. No larger cell was tried, and no second code has repeated a film.", "lab_check": "Against seven measured couplings of Zn, Ga and O in crystalline oxides and hydroxides, r²SCAN's median miss was 20%, which misses our bar of 15%, LAK's 20% and HSE06's 18%. r²SCAN's were 20 to 26% too small at three Ga, 43% at the one Zn, and up to 17% too large at three O. With semicore potentials, which we tried afterwards, its median miss was 18%. We found none at In or H, or in a film.", "series": "Quadrupole couplings: added H atoms in amorphous InGaZnO₄", "cell": {"name": "cell 3, site 110", "atoms_with_no_defect": "In24 Ga24 Zn24 O96", "side_Å": 12.92, "film's_density_g/cm³": 5.84}, "charge": "−1", "hydrogen_is": "a hydroxyl", "atoms_within_4_Å_of_the_defect_or_described_below,_by_their_numbers_in_this_cell,_xyz_in_Å": "H 168: 0.00 0.00 0.00; O 161: 0.05 -0.79 0.59; O 128: -0.20 1.71 -0.81; Ga 42: 0.61 -0.22 2.30; Zn 62: -1.84 1.84 0.34; In 12: 0.78 -2.66 -0.58; O 114: 2.39 -1.04 -1.65; Ga 33: 1.17 2.90 -0.14; O 110: -3.06 0.45 1.03; O 137: -0.11 -2.20 -2.45; O 135: 2.31 0.30 2.34; Zn 61: -0.42 1.84 -2.74; Zn 52: -1.47 -0.97 -2.84; O 87: -0.82 0.37 3.31; O 147: 2.87 1.99 -0.22; Zn 51: 1.20 -0.90 -3.18; Ga 46: 3.29 0.49 -1.21; O 130: 2.05 -2.74 1.10; O 77: -3.07 -0.29 -2.02; O 84: -2.64 -2.83 -0.39; In 4: -3.72 -1.12 -0.09; O 91: -0.17 0.30 -3.89; O 131: 0.88 -1.74 3.47; O 118: -0.32 -3.89 0.80; O 103: -1.75 3.16 1.71; In 15: 0.14 4.04 2.01", "about_this_form": ["Its H is bonded as at charge +1, and metals nearby trap the two further electrons. Except in Ga-rich films with no In, such forms nearly always lie over their site's form at +1 in HSE06, even with the Fermi level at the conduction edge.", "The film doesn't go back once this defect is undone, so its changes include a lasting rearrangement."], "nuclei": [{"nucleus": "²H of atom 168", "is": "a hydroxyl's H", "neighbours_(and_how_many_O_each_metal_has)": "nearest O at 0.982 and 1.90 Å; its O has Ga at 1.90 Å (4 O), In at 2.32 Å (6 O)", "C_Q_MHz": {"r²SCAN": 0.242, "LAK": 0.242, "HSE06": 0.243}, "η": {"r²SCAN": 0.1, "LAK": 0.1, "HSE06": 0.1}}, {"nucleus": "¹⁷O of atom 161", "is": "a hydroxyl's O", "neighbours_(and_how_many_O_each_metal_has)": "Ga at 1.90 Å (4 O), In at 2.32 Å (6 O); H at 0.982 Å", "from_the_defect_Å": 0.98, "in_the_perfect_film": "Ga at 1.84 Å (4 O), Zn at 1.93 Å (4 O), Zn at 1.97 Å (4 O)", "moved_from_there_Å": 3.03, "in_the_perfect_film_in_r²SCAN": {"C_Q_MHz": 5.16, "η": 0.26}, "C_Q_MHz": {"r²SCAN": 7.29, "LAK": 7.06, "HSE06": 7.46}, "η": {"r²SCAN": 0.62, "LAK": 0.71, "HSE06": 0.61}}, {"nucleus": "¹¹⁵In of atom 15", "is": "a metal with a share of the trapped electrons", "neighbours": "O at 2.11, 2.12, 2.26 and 2.41 Å; nearest metal Ga at 2.64 Å", "from_the_defect_Å": 4.52, "in_the_perfect_film": "O at 2.02, 2.04, 2.06, 2.11 and 2.55 Å; nearest metal Ga at 3.00 Å", "moved_from_there_Å": 0.43, "s_electrons_gained_in_r²SCAN": 0.09, "in_the_perfect_film_in_r²SCAN": {"C_Q_MHz": -122, "η": 0.5}, "C_Q_MHz": {"r²SCAN": -299, "LAK": -309, "HSE06": -319}, "η": {"r²SCAN": 0.68, "LAK": 0.64, "HSE06": 0.67}}, {"nucleus": "⁷¹Ga of atom 33", "is": "a metal with a share of the trapped electrons", "neighbours": "O at 1.89, 1.93 and 1.93 Å; nearest metal In at 2.64 Å", "from_the_defect_Å": 3.13, "in_the_perfect_film": "O at 1.80, 1.84, 1.87 and 1.88 Å; nearest metal Ga at 2.99 Å", "moved_from_there_Å": 0.29, "s_electrons_gained_in_r²SCAN": 0.09, "in_the_perfect_film_in_r²SCAN": {"C_Q_MHz": 20.8, "η": 0.42}, "C_Q_MHz": {"r²SCAN": -19.6, "LAK": -20.9, "HSE06": -20.1}, "η": {"r²SCAN": 0.57, "LAK": 0.53, "HSE06": 0.57}}], "other_atoms_within_4_Å": {"columns": "the atom (and its neighbours), its distance from the defect in Å, C_Q in MHz in the perfect film in r²SCAN, the same here in r²SCAN, LAK and HSE06, and η here in r²SCAN", "rows": ["O 128 (GaZn2, was InGaZn) 1.90 5.20 3.90 3.64 4.03 0.19", "Ga 42 (4 O) 2.39 -30.3 -24.6 -24.9 -25.8 0.86", "Zn 62 (4 O) 2.62 13.2 11.0 11.3 11.6 0.10", "In 12 (6 O) 2.83 401 -291 -289 -309 0.28", "O 114 (InGaZn2) 3.08 -3.41 -3.87 -3.65 -4.02 0.18", "O 110 (In2Zn) 3.26 5.59 5.39 4.87 5.70 0.14", "O 137 (InZn3) 3.30 1.42 -1.75 -1.60 -1.92 0.57", "O 135 (InGaZn) 3.30 -5.57 -4.61 -4.31 -4.77 0.71", "Zn 61 (4 O) 3.33 24.6 27.6 28.3 28.2 0.13", "Zn 52 (4 O) 3.34 -24.5 -27.2 -27.5 -28.6 0.66", "O 87 (In2Ga) 3.43 4.42 4.29 4.11 4.39 0.47", "O 147 (InGa2) 3.49 4.84 5.54 5.27 5.69 0.20", "Zn 51 (4 O) 3.51 29.4 32.6 33.0 32.8 0.26", "Ga 46 (4 O) 3.54 30.0 25.1 25.1 26.2 0.78", "O 130 (InGa2) 3.59 -4.12 4.65 4.35 4.80 0.78", "O 77 (In3Zn) 3.69 -1.61 -1.52 -1.46 -1.53 0.58", "O 84 (In2Ga) 3.89 5.41 4.02 -3.69 4.25 0.94", "In 4 (5 O) 3.89 -280 -218 -216 -231 0.89", "O 91 (Zn4) 3.91 -1.98 -1.76 -1.67 -1.79 0.24", "O 131 (In2Ga2) 3.98 -1.78 -1.59 -1.62 -1.56 0.36", "O 118 (In2Ga2, was In2Ga) 3.98 3.33 3.10 2.96 3.17 0.28", "O 103 (InGaZn) 4.00 5.06 4.57 4.22 4.76 0.57"]}, "run_times": ["r²SCAN ground state, with core levels and field gradients, in VASP, 2 runs (168 to 169 atoms): 440 to 727 s each on 16 vCPUs (AMD EPYC).", "LAK ground state, with core levels and field gradients, in VASP (169 atoms): 579 s on 16 vCPUs (Intel Xeon).", "HSE06 ground state, with core levels and field gradients, in VASP (169 atoms): 2,408 s on 16 vCPUs (AMD EPYC)."]}